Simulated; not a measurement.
{"molecule": "CHFCl", "what": "The cross section and rate for the ionisation of chlorofluoromethyl radical by electrons, with its polarisability, in the gas", "formula": "CHClF", "about": "Each species is calculated as one molecule in vacuum, in its lowest form found. Molecules are chosen to fill series, and some have never been made.", "series": ["The ions of MHFCl, in the gas", "The ions of CFClX, in the gas", "The ions of CHClX, in the gas", "The ions of CHFX, in the gas", "The ions of CHₙFCl, in the gas", "The ions of CHFₙCl, in the gas", "The ions of CHFClₙ, in the gas"], "method": {"structure": "The lowest form found of the neutral, a doublet, from starts that the learned potential OrbMol-v2 proposed. It was relaxed in ωB97X-D3(BJ), in PySCF.", "cross_section": "The binary-encounter-Bethe (BEB) model of Kim and Rudd (Phys. Rev. A 50, 3954), a formula with no fitted constant, on the binding and kinetic energies of Hartree–Fock orbitals from PySCF 2.15.1. Those are in def2-TZVP. The level with the largest share (94%) of the orbital that ωB97X-D3(BJ)'s ion lacks is moved to ωB97M-V's vertical ionisation energy, as is any that lies above that, and the others keep Hartree–Fock's energies, which are often too deep. The rates depend strongly on those levels, so they're rougher than the peak. It's the total over all the ions that a collision gives, but leaves out excitation followed by autoionisation. Orbitals of like energies are listed together. Atoms beyond Ne have that basis uncontracted, and SBKJC core potentials, after Huo and Kim (Chem. Phys. Lett. 319, 576). Ionisation from those cores is left out.", "on_G₀W₀'s_levels": "The same sum, on ωB97X-D3(BJ)'s orbitals in that basis, with their binding energies from PySCF's G₀W₀ (density-fitted, by analytic continuation), and with no level moved. Each estimates a band of the photoelectron spectrum, without spin–orbit coupling, though beyond about 20 eV a real band often breaks up into satellites. Levels that DFT puts deeper than 40 eV only keep DFT's energies, and are marked so. A level's make-up is Löwdin's, in the free atoms' orbitals. Each spin has levels of its own, which only roughly stand for the ion's multiplets.", "dipole_and_polarisability": "ωB97M-V without its VV10 term, in PySCF, with all electrons in x2c-TZVPPall and diffuse functions. The polarisability is the electronic part alone, from the dipole in small static fields."}, "checks_against_measurements": ["On 13 measured peak cross sections of main-group molecules (etchants, CO2 and halides of Si, Ga, Ge and Sn), BEB on Hartree–Fock's levels is off by a mean of 1.54 Å² (20.6%), and it misses the limits that were set beforehand (20% in values, 50% in their differences, and 85% of those with the right sign). Its mean signed error is -9.8%, and its largest is 3.71 Å². Its differences between related molecules are 38% off, and 10 of the 11 that are clearly not zero have the right sign. On those 13, BEB on G₀W₀'s levels is off by 22.7%, and misses the limits too. On 7 more (alcohols, oxides of nitrogen and C2H2), which are too few to judge, the two are off by 12.5% and 20.6%, or 16.1% and 19.5% with a rough value for SiMe4.", "The rates, and the cross sections away from the peak, aren't checked.", "On 240 measured photoelectron bands up to 20 eV, of 50 small closed-shell molecules with no metal (matched in order), G₀W₀ is off by a mean of 0.24 eV (1.6%) and at most 1.0 eV, which passes the limit of 3% that was set beforehand. On 58 measured first bands of closed shells, many with heavy atoms, G₀W₀ is off by a mean of 0.15 eV (1.3%) and at most 0.5 eV, which passes the limit of 3% that was set beforehand. Radicals' aren't checked.", "On 16 measured polarisabilities (of hydrides, halides, three metallocenes and OsO4), ωB97M-V is off by a mean of 0.31 Å³ (3.6%), which passes the limit of 6% that was set beforehand, as do its trends. It had no case like this one, so this counts as unchecked."], "vertical_ionisation_energy_eV": {"ωB97M-V": 9.15, "PBE0-D3(BJ)": 9.34, "r²SCAN-D4": 9.28, "B2GP-PLYP-D3(BJ)": 9.24, "CCSD(T)": 9.2}, "Hartree–Fock_orbitals_[binding_eV,kinetic_eV,electrons]": [[10.6, 42.3, 1, "moved to the ionisation energy"], [13.2, 26.0, 3], [14.6, 36.5, 1], [15.5, 46.9, 1], [15.9, 49.6, 1], [18.5, 74.2, 1], [19.3, 61.7, 2], [20.2, 72.3, 1], [20.4, 61.7, 1], [20.8, 63.3, 1], [23.9, 57.9, 1], [25.2, 51.9, 1], [31.5, 20.2, 1], [32.0, 23.1, 1], [44.9, 100.2, 2], [309.6, 436.2, 2], [716.5, 1013.4, 2]], "BEB_cross_section_Å²": {"10 eV": 0.0579, "12 eV": 0.199, "15 eV": 0.599, "20 eV": 1.65, "30 eV": 3.52, "50 eV": 5.31, "70 eV": 5.86, "100 eV": 5.9, "200 eV": 4.92, "500 eV": 3.0, "1000 eV": 1.85}, "its_peak": {"eV": 86, "Å²": 5.95}, "BEB_rate_coefficient_for_Maxwellian_electrons_m³_per_s": {"kT = 2 eV": {"value": 1.2e-16, "with_the_methods'_highest_and_lowest_ionisation_energies": [1.1e-16, 1.2e-16]}, "kT = 3 eV": {"value": 9.2e-16, "with_the_methods'_highest_and_lowest_ionisation_energies": [8.7e-16, 9.2e-16]}, "kT = 5 eV": {"value": 6.2e-15, "with_the_methods'_highest_and_lowest_ionisation_energies": [6.1e-15, 6.2e-15]}, "kT = 10 eV": {"value": 3.5e-14, "with_the_methods'_highest_and_lowest_ionisation_energies": [3.5e-14, 3.5e-14]}}, "on_G₀W₀'s_levels": {"G₀W₀_levels_[binding_eV,kinetic_eV,electrons,make-up]": [[9.4, 46.8, 1, "53% C 2p, 26% Cl 3p"], [12.7, 27.3, 2, "92% Cl 3p"], [12.9, 30.1, 1, "85% Cl 3p"], [13.6, 37.4, 1, "69% Cl 3p"], [14.6, 61.7, 2, "50% F 2p, 26% Cl 3p"], [16.6, 73.1, 1, "79% F 2p"], [17.6, 69.3, 1, "70% F 2p, 21% C 2p"], [17.7, 54.7, 2, "44% F 2p, 29% Cl 3p"], [18.8, 56.9, 2, "47% F 2p, 29% C 2p"], [21.9, 56.8, 1, "32% F 2p, 23% C 2s"], [22.5, 54.4, 1, "27% F 2p, 25% C 2s"], [27.3, 21.9, 2, "66% Cl 3s"], [39.0, 99.9, 2, "78% F 2s"], [283.3, 435.7, 2, "100% C 1s", "DFT's"], [674.8, 1012.8, 2, "100% F 1s", "DFT's"]], "BEB_cross_section_Å²": {"10 eV": 0.0361, "12 eV": 0.161, "15 eV": 0.651, "20 eV": 1.86, "30 eV": 3.93, "50 eV": 5.89, "70 eV": 6.46, "100 eV": 6.48, "200 eV": 5.37, "500 eV": 3.27, "1000 eV": 2.01}, "its_peak": {"eV": 84, "Å²": 6.53}, "BEB_rate_coefficient_for_Maxwellian_electrons_m³_per_s": {"kT = 2 eV": 1.1e-16, "kT = 3 eV": 9.6e-16, "kT = 5 eV": 6.8e-15, "kT = 10 eV": 3.9e-14}, "agreement": "Its first level, at 9.39 eV, is 3% above ωB97M-V's vertical ionisation energy. Its peak is 10% above that on Hartree–Fock's levels, and its rate at kT = 3 eV is 4% above theirs."}, "in_ωB97M-V": {"dipole_moment_D": 1.16, "mean_polarisability_Å³": 4.42}, "atoms_in_ωB97X-D3(BJ)_Å": "C 0.000 0.000 0.000; H -0.157 0.730 -0.787; F -0.837 0.114 1.030; Cl 1.607 -0.361 0.424", "run_times": ["ωB97X-D3(BJ) relaxations of a neutral species, with its vibrations, and its single points in four functionals and with spin–orbit coupling, and its ions at that structure, its Hartree–Fock orbitals and its dipole in small fields, in PySCF (4 atoms): 135 s on 4 vCPUs (AMD EPYC).", "ωB97X-D3(BJ) single points of a neutral and its cation, with the neutral's Hartree–Fock orbitals and G0W0 levels, in PySCF (4 atoms): 22 s on 4 vCPUs (AMD EPYC)."]}